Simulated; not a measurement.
{"formula": "Ba6IrPtAg2", "space_group": "R3", "property": "electric field gradients and quadrupole couplings", "method": {"name": "r²SCAN", "program": "dft", "known_error": "These runs use's own PAW data, which differ from the ground state's."}, "notes": ["The gradients are for atoms at rest. Vzz is the tensor's principal value of largest size. A coupling is the size of eQVzz/h, for the isotope's tabulated quadrupole moment Q (Stone, IAEA, INDC(NDS)-0833, 2021). A site's number counts its element's sites in the structure's order.", "Spin–orbit coupling is left out, which can move the gradients at and beside Ir and Pt. In our tests it moved some heavy elements' by next to nothing, and Bi's in Bi₂Se₃ by over half.", "We haven't compared a gradient at Pt with measurement, so the known error doesn't cover it."], "values": {"sites": {"Ba1": {"Vzz_1e21_V_per_m2": -6.04, "asymmetry": 0.71, "isotope": "137Ba", "quadrupole_coupling_size_MHz": 34.5, "highest_NQR_line_MHz": 18.7}, "Ba2": {"Vzz_1e21_V_per_m2": -6.84, "asymmetry": 0.64, "isotope": "137Ba", "quadrupole_coupling_size_MHz": 39.0, "highest_NQR_line_MHz": 20.8}, "Ir": {"Vzz_1e21_V_per_m2": -1.52, "asymmetry": 0.0, "Vzz_axis": "along c", "isotope": "191Ir", "quadrupole_coupling_size_MHz": 30.1, "highest_NQR_line_MHz": 15.0}, "Pt": {"Vzz_1e21_V_per_m2": -1.76, "asymmetry": 0.0}, "Ag1": {"Vzz_1e21_V_per_m2": -3.41, "asymmetry": 0.0}, "Ag2": {"Vzz_1e21_V_per_m2": -3.28, "asymmetry": 0.0}}}, "structure": {"cell": {"a": 8.18, "c": 21.671}, "sites": [["Ba", "9b", 0.0002, 0.3887, 0], ["Ba", "9b", 0.0125, 0.6174, 0.4972], ["Ir", "3a", 0, 0, 0.744], ["Pt", "3a", 0, 0, 0.2446], ["Ag", "3a", 0, 0, 0.445], ["Ag", "3a", 0, 0, 0.946]], "relaxed_in": "r²SCAN", "starting_structure": "a calculated one from the Alexandria database"}, "ground_state": {"method": "r²SCAN", "program": "dft", "energy_above_hull_meV_per_atom": 80, "magnetic_order": "none"}, "notes_on_the_results": {"notes": ["By Löwdin's projections in the DFT code, Ir's d orbitals hold 8.36 electrons, and dxy + dx²−y² − (dxz + dyz)/2 − dz² is +0.01, with z along the axis of Vzz. These counts move charge from anions to cations, so they compare only between sites with like neighbours, and to about 0.03 electron. A positive imbalance makes Vzz more positive, but uneven p orbitals, which aren't counted, often outweigh it.", "The gradient at Pt is what is left of large parts that cancel.", "The gradient at Ir is less sure than the known error says.", "At Ba1, Ba2, Pt, Ag1 and Ag2, a coarser mesh of k-points may change the gradient by up to a quarter, or by 0.04 × 10²¹ V/m² where it is small."]}, "run_times": {"this_property": ["r²SCAN single point with electric field gradients (10 atoms, 10×10×10 k-mesh): 87 s on 16 vCPUs (Intel Xeon).", "r²SCAN single point with electric field gradients on a coarser k-mesh as a check (10 atoms, 448 k-points): 1.9 min on 4 vCPUs (Intel Xeon).", "r²SCAN single point (10 atoms, 6×6×6 k-mesh): 33 s on 16 vCPUs (Intel Xeon).", "Together these used 39 vCPU-minutes."]}}